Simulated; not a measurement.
{"formula": "Zr6VGa2", "space_group": "P-62m", "property": "optical response and colour of a metal", "method": {"name": "r²SCAN", "program": "dft", "known_error": "In our tests on 21 metals, its reflectance near 633 nm missed the measured one by 4 percentage points in the median, but by 19 to 28 in copper, TiN and AuAl₂, and in an earlier test by 38 in VN."}, "notes": ["The spectrum is that of independent particles, without local fields or spin–orbit coupling. The free electrons' damping isn't calculated, but taken as 0.1 eV. The transitions between bands are smeared by 0.1 eV, and their lifetimes, which would smooth peaks and dips, are left out.", "A reflectance is a flat surface's at normal incidence, and the colour is that of its mirror reflection in daylight. They and ε are means over polarisations. The film is free-standing and has that mean ε, and the sunlight is AM1.5G. The sphere is far smaller than the wavelength, and a value for a range is a mean over photon energy. The dip is the lowest clear local minimum from 390 to 750 nm, and its place is only rough.", "These are the figures of the magnetic order that is given, and can change much with that order. The plasma energy and colour can be far off if the moments are false.", "The lowest plasmon is taken as the first energy at which ε₁ rises through zero with an ε₂ under 2, or under 5 if that zero is sharp. The strongest peak of energy loss can lie far higher. Over 8 eV ε₁ often grazes zero, so the plasmon can be many eV wide, and another zero could have counted. Its energy hasn't been tested against measurement.", "The remaining notes are on the crystal's structure and ground state.", "r²SCAN can give a metal moments that are too large, or that the real one lacks, and can choose the wrong order."], "caution": "The crystal's structure or ground state is in some doubt; see the notes after the results.", "structure": {"cell": {"a": 7.346, "c": 3.998}, "sites": [["Zr", "3f", 0.4147, 0, 0], ["Zr", "3g", 0.7534, 0, 0.5], ["V", "1a", 0, 0, 0], ["Ga", "2d", "1/3", "2/3", 0.5]], "relaxed_in": "r²SCAN", "starting_structure": "a calculated one from the Alexandria database"}, "values": {"unscreened_plasma_energy_of_free_electrons_eV": 2.68, "least_unscreened_plasma_energy_over_polarisations_eV": 2.53, "polarisation_of_plasmon_and_onset": "along c", "lowest_plasmon_eV": 16.13, "interband_onset_eV": null, "reflectance_percent": {"450 nm": 48, "550 nm": 54, "633 nm": 57, "650 nm": 57}, "permittivity_at_633_nm": {"ε1": -1.7, "ε2": 22}, "dip_in_reflectance": {"wavelength_nm": 450, "reflectance_percent": 48}, "interband_ε2": {"0.5 eV": 51, "0.75 eV": 58, "1 eV": 46, "1.25 eV": 37, "1.5 eV": 31, "2 eV": 21, "3 eV": 17, "5 eV": 8.5}, "plasmonic_quality_−ε1/ε2_at_633_nm": 0.08, "colour_CIELAB": {"L*": 79, "a*": 1, "b*": 5, "C*": 5}, "sunlight_absorbed_by_an_opaque_piece_percent": 41, "daylight_through_a_10_nm_film_percent": 23, "width_of_hyperbolic_range_eV": 0.0, "absorption_of_a_small_sphere_in_water_um2_per_um3": {"400 to 700 nm": 14, "700 to 1350 nm": 4.3}, "mean_interband_ε2_from_800_to_2500_nm": 45}, "ground_state": {"method": "r²SCAN", "program": "dft", "energy_above_hull_meV_per_atom": 63, "magnetic_order": "ferrimagnetic", "kind_of_order_is_decided_in_this_method": false}, "notes_on_the_results": {"notes": ["The free electrons' plasma energy is 2.68 eV (2.5 across c and 3.0 along c). The plasmon is given for light polarised along c, where the crystal conducts best. That polarisation's ε₁ first rises through zero at 0.41 eV, but with an ε₂ of 47 that is too damped to count as a plasmon. The lowest zero that is sharp, or has little loss, is the plasmon at 16.13 eV.", "For light polarised along c, the ε₂ of the transitions between bands is already over 1 at 0.3 eV, the lowest energy that is looked at, so no onset is given. A clear window, in which it stays under 1 just above the plasmon, is looked for only where the plasmon lies under 5 eV.", "At 633 nm, by axis, ε is −5.1 + 22i across c and 4.9 + 22i along c. Depending on the polarisation, it reflects 60% across c and 52% along c, a contrast of 8 points.", "The absorption of a small sphere of it in water has no strong, clear peak between 0.5 and 5 eV, but rises to 63 μm² per μm³ by 5 eV. The sphere's plasmon needs ε₁ near −3.5 and a small ε₂.", "From 1.23 eV to 2.69 eV, ε₁ is negative for one polarisation and positive for another, and that is the widest of several such stretches. But to count as hyperbolic it has to be larger in size than ε₂ in both, and no such range is 0.05 eV wide. Within that stretch it comes nearest at 1.95 eV, where ε is −5.1 + 22i across c and 5.0 + 22i along c.", "The remaining notes are on the crystal's structure and ground state.", "The magnetic order is undecided, since the lowest states are too close to rank with confidence."]}, "run_times": {"this_property": ["r²SCAN single point with independent-particle optics (9 atoms, 672 k-points, 146 bands, k·p interpolation between the k-points, spin-polarised): 4.7 min on 4 vCPUs (AMD EPYC)."]}}